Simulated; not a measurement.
{"formula": "Y3Ge7", "space_group": "Cmmm", "property": "surface energy and work function", "of": {"face": "(0 1 0)", "terminations": ["Y, with Ge at 0.91 Å beneath it as cut", "2 Ge, with YGe at 2.31 Å beneath it as cut"]}, "method": {"name": "r²SCAN on a slab", "program": "dft", "known_error": "In our r²SCAN tests, work functions were 0.2 eV too low on average and up to 0.7 (37 faces of 16 crystals), and five elements' mean surface energies within 21% of measurement; compounds' are untested."}, "notes": ["The surface stress is rough: in our test on one face of a metal, it went from 0.8 to 1.9 N/m with the mesh and the thickness.", "The cut breaks 24.2 Y–Ge (3.01 to 3.03 Å) bonds per nm², for the two new faces together.", "The slab's two sides differ, so its energy and stress are their means, and any pair of numbers is in the order of the terminations.", "The slab is bare and stoichiometric. A learned potential (PET-OMat) chose its cut and starting positions, from which r²SCAN relaxed it, with its middle held. A reconstruction may have been missed, and no other thickness was tried."], "structure": {"cell": {"a": 4.017, "b": 24.998, "c": 4.121}, "sites": [["Y", "2a", 0, 0, 0], ["Y", "4i", 0, 0.1819, 0], ["Ge", "2c", 0.5, 0, 0.5], ["Ge", "4i", 0, 0.408, 0], ["Ge", "4j", 0, 0.093, 0.5], ["Ge", "4j", 0, 0.2819, 0.5]], "relaxed_in": "r²SCAN", "starting_structure": "a calculated one from the Open Quantum Materials Database", "slab": {"atoms": 10, "thickness_A": 12.5, "surface_cell": {"a": 4.02, "b": 4.12, "gamma": 90.0}}}, "values": {"mean_surface_energy_J_per_m2": 0.88, "work_function_eV": [2.38, 4.65], "mean_tensile_surface_stress_averaged_over_directions_N_per_m": 1.5, "outer_atoms_move_out_from_slab_middle_A": [{"Y": -0.29}, {"Ge": 0.37}]}, "ground_state": {"method": "r²SCAN", "program": "dft", "energy_above_hull_meV_per_atom": 89, "magnetic_order": "none"}, "notes_on_the_results": {"notes": ["Another cut of this face gives 0.8 J/m², as the mean of its two sides."]}, "run_times": {"this_property": ["The learned potential PET-OMat, first guess at the structure, which DFT may not use (10 atoms): 15 s on 4 vCPUs (Intel Xeon).", "The learned potential PET-OMat, screening and relaxations of candidate slabs, 4 runs (at most 112 atoms): from 35 s (1 face) to 6.3 min (15 faces) on 16 vCPUs, summing to 8.8 min.", "r²SCAN relaxation in a fixed cell, 2 runs (cell with vacuum): 21 s (10 atoms, 81 k-points, 5 steps) and 65 s (20 atoms, 45 k-points, 6 steps) on 4 vCPUs (AMD EPYC 9R45).", "r²SCAN relaxation in a fixed cell, 4 runs (cell with vacuum): from 98 s (30 atoms, 27 k-points, 5 steps) to 2.4 min (60 atoms, 15 k-points, 7 steps) on 16 vCPUs (Intel Xeon), summing to 7.7 min.", "r²SCAN single point (10 atoms, 196 k-points, cell with vacuum): 78 s on 4 vCPUs (Intel Xeon Platinum 8275CL).", "r²SCAN single point, 10 runs: from 35 s (30 atoms, 70 k-points, cell with vacuum) to 2.5 min (60 atoms, 35 k-points, cell with vacuum) on 16 vCPUs, summing to 14 min.", "Together these used 8.3 vCPU-hours.", "These runs were for 6 cuts of its faces together."]}}